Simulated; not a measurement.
{"formula": "BaAuSbTe3", "space_group": "P2_1/m", "property": "Mössbauer parameters", "of": {"nucleus": "197Au"}, "method": {"name": "r²SCAN+rVV10", "program": "dft", "known_error": "Those of linear gold(I) were 11 to 38% too small, and those of square-planar gold(III) up to 1.9 mm/s off, most of all where the measured one is near zero."}, "notes": ["Spin–orbit coupling is left out, which can move the gradients at and beside Au, Sb and Te. In our tests it moved some heavy elements' by next to nothing, and Bi's in Bi₂Se₃ by over half.", "Where the asymmetry is near 1, the signs and Vzz's axis say little.", "The remaining notes are on the crystal's structure and ground state.", "The ground state's two gaps alone don't show whether spin–orbit coupling has inverted the bands.", "Without spin–orbit coupling, a narrow gap in r²SCAN+rVV10 of a compound of Sb, Te, Hg or Tl can be too wide as well as too narrow.", "With spin–orbit coupling a gap in r²SCAN+rVV10 is usually too narrow, unless the bands are inverted, so it needn't be nearer the real one than the gap without."], "structure": {"cell": {"a": 9.136, "b": 4.484, "c": 9.882, "beta": 102.77}, "sites": [["Ba", "2e", 0.177, 0.25, 0.2611], ["Au", "2e", 0.0686, 0.25, 0.5811], ["Sb", "2e", 0.6643, 0.25, 0.1428], ["Te", "2e", 0.114, 0.25, 0.8793], ["Te", "2e", 0.5605, 0.25, 0.8323], ["Te", "2e", 0.7489, 0.25, 0.4644]], "relaxed_in": "r²SCAN+rVV10", "starting_structure": "a calculated one from the Alexandria database"}, "values": {"sites": {"Au": {"isomer_shift_mm_per_s": null, "quadrupole_splitting_mm_per_s": 0.67, "Vzz_1e21_V_per_m2": 5.59, "asymmetry": 0.93, "Vzz_axis": "at 71° to its shortest bond (to Au)"}}}, "ground_state": {"method": "r²SCAN+rVV10", "program": "dft", "energy_above_hull_meV_per_atom": 65, "magnetic_order": "none"}, "notes_on_the_results": {"notes": ["The parameters are for atoms at rest. Velocities are for the γ ray of 77.3 keV. The splitting has the sign of eQVzz, for the ground level's tabulated quadrupole moment Q of +547 mb (Stone, IAEA, INDC(NDS)-0833, 2021).", "At Au the isomer shift comes out as −1.05 mm/s.", "By Löwdin's projections in the DFT code, Au's d orbitals hold 9.78 electrons, and dxy + dx²−y² − (dxz + dyz)/2 − dz² is 0.00, with z along the axis of Vzz. These counts move charge from anions to cations, so they compare only between sites with like neighbours, and to about 0.03 electron. A positive imbalance makes Vzz more positive, but uneven p orbitals, which aren't counted, often outweigh it.", "The isomer shift is against a source in Pt, from the density at the nucleus by a straight line that is fitted to the measured shifts of 12 sites. It misses those by nearly a fifth of their range, so the shift isn't given as a value."]}, "run_times": {"this_property": ["r²SCAN+rVV10 single point with electric field gradients (12 atoms, 100 k-points): 24 s on 4 vCPUs (Intel Xeon).", "r²SCAN+rVV10 single point (12 atoms, 100 k-points): 17 s on 16 vCPUs (AMD EPYC).", "Together these used 6.1 vCPU-minutes."]}}